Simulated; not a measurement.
{"property": "capture of carriers at a defect's level", "host": "β-Ga₂O₃", "formula": "Ga2O3", "space_group": "C2/m", "defect": "N on a site of O next to Sn on a site of Ga", "symbol": "N_O–Sn_Ga", "level": "(+1/0)", "lies_on": "site 2 of Ga's 2 kinds (6 O at a mean 2.00 Å in the crystal) and site 3 of O's 3 kinds (3 Ga at a mean 1.87 Å in the crystal)", "method": "Every value is calculated by DFT, and not measured, in our plane-wave PAW DFT code. Each is under its method's name: the screened hybrid HSE06; DD-r²SCAN, which is r²SCAN with a share of 1/ε∞ = 0.265 of unscreened exact exchange; the middle-range hybrid HISS; or plain r²SCAN, whose gap is too narrow. The cell has 170 sites, on r²SCAN's lattice, with one mean-value k-point and smooth cutoffs centred on 510 eV (HSE06 and HISS) and 540 eV (DD-r²SCAN and r²SCAN). Each charge's start came from a search of many sites, shapes and spins in r²SCAN and HSE06, on an earlier build. HSE06 relaxed those starts. To find two states that a downhill path joins, one charge's structure is then given the other charge and relaxed. Each method relaxed both states at those spins, and followed each along the line through the minima, with closed shells kept unpolarised. Lower electronic states were searched for at both minima's structures, and not at the other points. The points take a looser SCF tolerance than the default, which moved a test's energy by under 0.2 meV. Where the carrier leaves its orbital on the defect, the difference of the two curves is extended as a straight line. Levels have Kumagai and Oba's correction (Phys. Rev. B 89, 195205), and count from that method's own band edges. The ions beyond the cell are added, as a second vibration that a point charge displaces, to the relaxation energies, Huang–Rhys factors, light, barriers and cross-sections. Cross-sections follow Alkauskas, Yan and Van de Walle (Phys. Rev. B 90, 075202), on each method's anharmonic curves. All take HSE06's electron–phonon coupling with the bands within 26 meV of the edge, uncorrected for the cell's charge, and a point charge's Sommerfeld factor at HSE06's harmonic mean mass. That analysis is by our own code. There is no spin–orbit coupling, dispersion term, vibrational entropy or narrowing of the gap by vibrations.", "lab_check": {"result": "This kind missed most of the marks that were set before it was compared with measurements. Only its levels passed. The figures are HSE06's, mostly for Si, Ge and GaN, and no gate oxide or silicon nitride was checked.", "levels": "Passed in HSE06 and DD-r²SCAN, and missed in the other two. 55 of 57 were found, and missed by 0.13 eV on average (10% of the gap), and by up to 0.67. DD-r²SCAN's missed by 0.13, HISS's by 0.18 and r²SCAN's by 0.28. Differences within a host missed by 0.14 eV, which is 90% of their mean size, though those over 0.2 eV had the right sign in 93% of pairs. The only three in oxides (Ga₂O₃ and ZnO) were all about 0.4 eV too shallow (34 to 71% of their depth). HSE06's gaps of GaN and AlN are 8% too narrow, and the other hybrids' 5 to 16% too wide. Oxides' gaps may be further off.", "relaxation_energies": "Missed. 20 were too large by 0.17 eV on average (53% of the measured mean), as an offset and not a factor, and the other hybrids' were larger still. In GaN about 0.07 eV of that comes from how the measured ones are defined. Changes within a host were good to 28%, and those over 0.1 eV had the right sign in 96% of pairs. Ten phonon energies were 37% too low, largely as they leave out the ions beyond the cell.", "light": "Missed. All 16 energies were too low, by 0.45 eV on average (17%; DD-r²SCAN's missed by 12% and HISS's by 11%) and by up to 1.3 in ZnO, though changes over 0.2 eV within a host all had the right sign. Ten widths in GaN were within 11% on average, but their order was unreliable.", "cross_sections": "Missed badly. 30 of 44 got a value. The 16 that release under three times their relaxation energy were off by a median factor of 10, and by up to 10⁵. The other 14 were off by a median factor of about 6,000, and by up to 10¹⁰ or more, nearly all too low, as were all 7 at attractive centres.", "barriers": "Missed. The cross-sections' own had a value for only 11, which missed by 0.02 eV on average, or as much as their size. Of the 16 classical barriers on the curves, 8 were under 0.1 eV, and the rest were 0.12 to 2.3 eV. So a high barrier or a small cross-section here doesn't show that the real capture is slow."}, "known_error": "A random sample, of 69 levels of 25 defects, was repeated in HSE06 in a cell about twice as large, at one k-point. In gaps over 2 eV the levels moved by 0.3% of the gap on average, the relaxation energies by 1.5% of their mean and the barriers by 5% of theirs. In narrower gaps those were 1.3%, 7% and 27%, the last mostly in a few cases. Cross-sections typically moved under twofold, but at worst by over 10⁵ (in Ge). By the later, fuller set of those repeats, about one in nine distances between the minima, and one in seven Huang–Rhys factors, moved by 10% or more. Searching 26 crossings in all coordinates changed their barriers by about 20% of their mean, and lowered 5 by over 0.1 eV. In a small cell, VASP's HSE06 repeated 172 sums of the two relaxation energies to 0.3% of their mean in the wider gaps, and to 0.5% in the narrower. In one more it ended in another electronic state, and was 55% higher. A barrier that rests on an extended curve is rough. Searching 61 defects again, with three times the random moves, found a lower state at 7 of their 183 stable charges (4%).", "definitions": "Q is the mass-weighted distance along the straight line from the higher charge's minimum (x = 0) to the lower's (x = 1). A charge's relaxation energy is its energy at the other's structure above its own minimum. Its phonon energy is from the cell's curvature along Q about that minimum, and its Huang–Rhys factor counts the phonons in its relaxation. A barrier on the curves is the least classical energy at which the two states meet, with the carrier at its band's edge. Tunnelling or a crossing off the line can make a real activation energy far lower, and a repulsive centre's field adds to it. Marcus's is (released − λ)²/4λ, for the mean relaxation energy λ, where the two are within twofold. A capture is inverted if it releases more than the final charge's relaxation energy. Light's energies are vertical ones, between the level and that band's edge. They're given where they lie in the gap and both charges keep the carrier on the defect, and don't show that it glows. A width is at half height, for a Gaussian. It takes one vibration along the line for all those in the cell, and so is narrower than they would give wherever soft and stiff ones both take part. A cross-section is for direct capture by many phonons alone, into one final structure, and is the coefficient over √(3kT/m), with the density-of-states mass. It leaves out capture through excited or hydrogen-like states, other vibrations, Auger capture and light, so a real one can be far larger. The carrier is taken to be in its band, though many oxides trap holes by themselves. A host's atom between the sites, with an empty site beside it, has sometimes just swung aside by about 1 Å, with its bonds whole. A small v is a vacancy.", "notes_with_values_in_HSE06_unless_they_name_another_method": ["In this host HSE06 traps a hole with no defect, about 0.24 eV from its band's edge. So a defect binds one only by as much as its level is deeper than that.", "Some of these results are doubtful; see the notes after them."], "band_gap_eV": {"HSE06": 4.21, "DD-r²SCAN": 5.54, "HISS": 5.39, "r²SCAN": 3.02}, "level_above_valence_band_eV": {"HSE06": 2.22, "DD-r²SCAN": 3.08, "HISS": 2.93, "r²SCAN": 1.45}, "distance_between_the_minima_u½Å": {"HSE06": 2.01, "DD-r²SCAN": 2.01, "HISS": 2.02, "r²SCAN": 1.96}, "longest_move_of_an_atom_Å": {"HSE06": 0.2, "DD-r²SCAN": 0.19, "HISS": 0.18, "r²SCAN": 0.21}, "part_of_each_relaxation_energy_from_ions_beyond_the_cell_eV": 0.3, "states": [{"charge": 1, "net_spin_μB": 1, "structure_in_HSE06": "One N lies on a 3-fold site of O, with 2 Ga at 1.89 Å and 1 Sn at 2.05 Å. One Sn lies on a 6-fold site of Ga, with 5 O at 2.03 to 2.11 Å and 1 N at 2.05 Å. Those two atoms are 2.05 Å apart.", "relaxation_energy_eV": {"HSE06": 1.08, "DD-r²SCAN": 1.14, "HISS": 1.16, "r²SCAN": 0.99}, "phonon_energy_meV": {"HSE06": 40, "DD-r²SCAN": 41, "HISS": 42, "r²SCAN": 39}, "Huang_Rhys_factor": {"HSE06": 23.0, "DD-r²SCAN": 24.0, "HISS": 25.0, "r²SCAN": 21.0}}, {"charge": 0, "net_spin_μB": 0, "structure_in_HSE06": "One N lies on a 3-fold site of O, with 2 Ga at 1.81 Å and 1 Sn at 1.95 Å. One Sn lies on a 6-fold site of Ga, with 1 N at 1.95 Å and 5 O at 2.06 to 2.15 Å. Those two atoms are 1.95 Å apart.", "relaxation_energy_eV": {"HSE06": 1.13, "DD-r²SCAN": 1.18, "HISS": 1.21, "r²SCAN": 1.05}, "phonon_energy_meV": {"HSE06": 43, "DD-r²SCAN": 44, "HISS": 44, "r²SCAN": 42}, "Huang_Rhys_factor": {"HSE06": 23.0, "DD-r²SCAN": 24.0, "HISS": 24.0, "r²SCAN": 22.0}}], "electron_capture": {"reaction": "N_O–Sn_Ga(+1) + e⁻ → N_O–Sn_Ga(0)", "centre": "attractive", "energy_released_eV": {"HSE06": 1.99, "DD-r²SCAN": 2.47, "HISS": 2.46, "r²SCAN": 1.58}, "barrier_on_the_curves_eV": {"r²SCAN": 0.07}, "Marcus's_barrier_eV": {"HSE06": 0.18, "DD-r²SCAN": 0.37, "HISS": 0.34, "r²SCAN": 0.07}, "emitted_light_eV": {"HSE06": 0.86, "DD-r²SCAN": 1.29, "HISS": 1.25, "r²SCAN": 0.52}, "its_width_at_0_K_eV": {"HSE06": 0.57, "DD-r²SCAN": 0.58, "HISS": 0.59}, "absorbed_light_that_frees_the_carrier_eV": {"HSE06": 3.06, "DD-r²SCAN": 3.6, "HISS": 3.62, "r²SCAN": 2.57}, "doubts_on_the_cross_section": "An attractive centre often captures much faster through its hydrogen-like states.", "direct_multiphonon_cross_section_at_300_K_cm²": {"HSE06": 3.3e-18, "DD-r²SCAN": 5.4e-20, "HISS": 9.7e-20, "r²SCAN": 3.1e-17}, "its_range_among_the_hybrids_in_decades": 1.8, "in_HSE06": {"coupling_eV_per_u½Å": 0.002, "coupling_taken_at": "N_O–Sn_Ga(0)", "Sommerfeld_factor_at_300_K": 7.7, "coefficient_at_300_K_cm³_per_s": 7.4e-11, "cross_section_cm²": {"150 K": 2.9e-18, "450 K": 4.7e-18}, "its_activation_energy_near_300_K_eV": 0.02}}, "hole_capture": {"reaction": "N_O–Sn_Ga(0) + h⁺ → N_O–Sn_Ga(+1)", "centre": "neutral", "energy_released_eV": {"HSE06": 2.22, "DD-r²SCAN": 3.08, "HISS": 2.93, "r²SCAN": 1.45}, "barrier_rests_on_an_extended_curve_in": "r²SCAN", "barrier_on_the_curves_eV": {"r²SCAN": 0.06}, "Marcus's_barrier_eV": {"HSE06": 0.28, "DD-r²SCAN": 0.79, "HISS": 0.64, "r²SCAN": 0.04}, "emitted_light_eV": {"HSE06": 1.14, "DD-r²SCAN": 1.94, "HISS": 1.77, "r²SCAN": 0.45}, "its_width_at_0_K_eV": {"HSE06": 0.55, "DD-r²SCAN": 0.57, "HISS": 0.57}, "absorbed_light_that_frees_the_carrier_eV": {"HSE06": 3.35, "DD-r²SCAN": 4.26, "HISS": 4.14, "r²SCAN": 2.5}, "direct_multiphonon_cross_section_at_300_K_cm²": {"HSE06": 6.8e-19, "DD-r²SCAN": 1.4e-23, "HISS": 3.2e-22, "r²SCAN": 2.7e-16}, "its_range_among_the_hybrids_in_decades": 4.7, "in_HSE06": {"coupling_eV_per_u½Å": 0.0075, "coupling_taken_at": "N_O–Sn_Ga(+1)", "Sommerfeld_factor_at_300_K": 1.0, "coefficient_at_300_K_cm³_per_s": 4.1e-12, "cross_section_cm²": {"150 K": 3e-19, "450 K": 1.9e-18}, "its_activation_energy_near_300_K_eV": 0.06}}, "agreement_between_methods": {"the_level_lies": {"in the gap's upper half": "HSE06, DD-r²SCAN and HISS", "in the gap's lower half": "r²SCAN"}, "the_lower_barrier_on_the_curves_is": {"the electron's": "HSE06, DD-r²SCAN and HISS", "neither, within 0.05 eV or both too high": "r²SCAN"}, "the_electron's_capture_is": {"inverted": "HSE06, DD-r²SCAN, HISS and r²SCAN"}, "the_hole's_capture_is": {"inverted": "HSE06, DD-r²SCAN, HISS and r²SCAN"}, "range_of_λ_among_the_hybrids_as_percent_of_its_mean": 7}, "atoms_in_HSE06": {"orbital_that_takes_the_carrier": "By Löwdin's projections at x = 0.5 and one k-point, which can make like atoms differ, it has 77% on N1 (mostly p), and 1% on the half of the atoms that is furthest from the defect.", "bonds_and_near_distances_that_change_most_Å_from_+1_to_0": ["N1–Sn1 2.053 → 1.948", "Ga1–N1 1.889 → 1.811", "Ga2–N1 1.889 → 1.811", "Ga3–O9 2.067 → 2.107", "Ga2–O8 1.854 → 1.893", "O4–Sn1 2.111 → 2.150"], "columns": "atom | place at x = 0, in Å from the defect's middle | move to x = 1, in Å | moments at x = 0 and 1, in μB | Bader charges likewise", "nearest_atoms": ["N1 | -1.01 0.00 -0.17 | 0.03 0.00 0.02 | 0.77 0.00 | -1.18 -1.67", "Sn1 | 1.01 0.00 0.17 | -0.07 0.00 -0.02 | 0.03 0.00 | 2.55 2.51", "Ga1 | -1.99 -1.59 -0.47 | 0.07 0.07 0.02 | 0.03 0.00 | 1.93 1.91", "Ga2 | -1.99 1.59 -0.47 | 0.07 -0.07 0.01 | 0.03 0.00 | 1.93 1.91", "O1 | 1.36 1.60 -1.03 | 0.05 0.02 -0.01 | 0.00 0.00 | -1.33 -1.34", "O2 | 1.36 -1.60 -1.03 | 0.05 -0.02 -0.01 | 0.00 0.00 | -1.33 -1.34", "O3 | 2.94 0.00 0.84 | -0.04 0.00 0.00 | 0.00 0.00 | -1.34 -1.34", "O4 | 0.85 -1.55 1.60 | 0.01 -0.02 0.02 | 0.00 0.00 | -1.34 -1.35", "O5 | 0.84 1.55 1.60 | 0.01 0.02 0.02 | 0.00 0.00 | -1.34 -1.35", "O6 | -1.47 0.00 2.44 | -0.04 0.00 0.20 | 0.06 0.00 | -1.32 -1.34", "O7 | -0.13 0.00 -2.94 | 0.03 0.00 -0.11 | 0.03 0.00 | -1.33 -1.34", "O8 | -3.28 1.54 0.85 | 0.00 0.01 0.00 | 0.01 0.00 | -1.34 -1.35", "Ga3 | -2.05 0.00 -3.39 | 0.01 0.00 0.04 | 0.00 0.00 | 2.05 2.04", "O9 | -1.86 1.51 -4.79 | 0.00 0.01 -0.01 | 0.00 0.00 | -1.35 -1.35"]}, "curves_in_HSE06": {"columns": "x | Q in u½Å | the cell's energy in eV above its own minimum, of N_O–Sn_Ga(+1) | of N_O–Sn_Ga(0). Brackets mark a point that the curve leaves out, as one charge's electrons are changing their state there or before it, and a dash one that wasn't obtained.", "points": ["-1.86 | -3.73 | 2.596 | (5.652)", "-1.36 | -2.72 | 1.398 | 4.142", "-0.89 | -1.78 | 0.598 | 2.796", "-0.43 | -0.85 | 0.139 | 1.652", "0.00 | 0.00 | 0.000 | 0.831", "0.25 | 0.50 | 0.048 | 0.473", "0.50 | 1.00 | 0.194 | 0.213", "0.75 | 1.51 | 0.438 | 0.054", "1.00 | 2.01 | 0.780 | 0.000", "1.41 | 2.82 | 1.547 | 0.145", "1.82 | 3.65 | 2.590 | 0.609", "2.23 | 4.48 | (3.683) | 1.410", "2.66 | 5.33 | – | 2.613"]}, "host_crystal": {"primitive_cell_Å": ["0.0000 3.0398 0.0000", "-1.3888 0.0000 5.6410", "6.1283 -1.5199 0.0022"], "supercell_matrix": [[-2, -2, -1], [-4, 1, 0], [1, -1, -2]], "nearest_image_Å": 12.6, "means_over_directions_in_r²SCAN": {"optical_permittivity": 3.78, "static_permittivity": 11.0, "mean_longitudinal_optical_phonon_meV": 80}, "masses_of_one_band_and_valley_in_HSE06": {"electron": {"density_of_states": 0.27, "harmonic_mean": 0.27}, "hole": {"density_of_states": 3.7, "harmonic_mean": 3.6}}}, "notes_on_the_results": {"notes_with_values_in_HSE06_unless_they_name_another_method": ["This N_O–Sn_Ga(0) lies 0.50 eV above the lowest that was found at that charge, which lies on site 2 of Ga's 2 kinds (6 O at a mean 2.00 Å in the crystal) and site 2 of O's 3 kinds (4 Ga at a mean 2.01 Å in the crystal). The level between the two charges' lowest states, which needs a change of site, is at 1.72 eV from the valence band's edge."]}, "run_times": ["HSE06 relaxation and search for lower electronic states in our DFT code, 4 runs (170 atoms): 24 to 43 s each on one H100.", "HSE06 in our DFT code: both charges' relaxations, the points of both curves, and the searches for lower electronic states (170 atoms): 217 s on one H100.", "HSE06 relaxation of the perfect supercell, and band edges in the primitive cell, in our DFT code (170 atoms): 19 s on one H200.", "HSE06 electron–phonon couplings with the band edges in our DFT code (170 atoms): 159 s on one H100.", "DD-r²SCAN in our DFT code: both charges' relaxations, the points of both curves, and the searches for lower electronic states (170 atoms): 239 s on one H100.", "DD-r²SCAN relaxation of the perfect supercell, and band edges in the primitive cell, in our DFT code (170 atoms): 17 s on one H200.", "HISS in our DFT code: both charges' relaxations, the points of both curves, and the searches for lower electronic states (170 atoms): 253 s on one H100.", "HISS relaxation of the perfect supercell, and band edges in the primitive cell, in our DFT code (170 atoms): 51 s on one H200.", "r²SCAN in our DFT code: both charges' relaxations, the points of both curves, and the searches for lower electronic states (170 atoms): 756 s on 32 vCPUs (Intel Xeon 6975P-C).", "r²SCAN relaxation of the perfect supercell, and band edges in the primitive cell, in our DFT code (170 atoms): 20 s on 32 vCPUs (AMD EPYC)."]}